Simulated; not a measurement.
{"formula": "TiMoCr4", "space_group": "F-43m", "property": "optical response and colour of a metal", "method": {"name": "r²SCAN", "program": "dft", "known_error": "In our tests on 21 metals, its reflectance near 633 nm missed the measured one by 4 percentage points in the median, but by 19 to 28 in copper, TiN and AuAl₂, and in an earlier test by 38 in VN."}, "notes": ["The spectrum is that of independent particles, without local fields or spin–orbit coupling. The free electrons' damping isn't calculated, but taken as 0.1 eV. The transitions between bands are smeared by 0.1 eV, and their lifetimes, which would smooth peaks and dips, are left out.", "A reflectance is a flat surface's at normal incidence, and the colour is that of its mirror reflection in daylight. They and ε are means over polarisations. The film is free-standing and has that mean ε, and the sunlight is AM1.5G. The sphere is far smaller than the wavelength, and a value for a range is a mean over photon energy. The dip is the lowest clear local minimum from 390 to 750 nm, and its place is only rough.", "The lowest plasmon is taken as the first energy at which ε₁ rises through zero with an ε₂ under 2, or under 5 if that zero is sharp. The strongest peak of energy loss can lie far higher. Over 8 eV ε₁ often grazes zero, so the plasmon can be many eV wide, and another zero could have counted. Its energy hasn't been tested against measurement.", "The remaining notes are on the crystal's structure and ground state.", "r²SCAN puts the magnetic metals Cr, Fe and Co too low in energy beside many of their compounds, so one that has been made can seem unstable, most of all where that element is among its competing phases."], "values": {"unscreened_plasma_energy_of_free_electrons_eV": 3.98, "lowest_plasmon_eV": 10.63, "interband_onset_eV": null, "reflectance_percent": {"450 nm": 60, "550 nm": 66, "633 nm": 67, "650 nm": 66}, "permittivity_at_633_nm": {"ε1": 7.9, "ε2": 54}, "dip_in_reflectance": {"wavelength_nm": 420, "reflectance_percent": 58}, "interband_ε2": {"0.5 eV": 59, "0.75 eV": 37, "1 eV": 29, "1.25 eV": 38, "1.5 eV": 38, "2 eV": 53, "3 eV": 26, "5 eV": 11}, "colour_CIELAB": {"L*": 85, "a*": -2, "b*": 5, "C*": 5}, "sunlight_absorbed_by_an_opaque_piece_percent": 37, "daylight_through_a_10_nm_film_percent": 8, "absorption_of_a_small_sphere_in_water_um2_per_um3": {"400 to 700 nm": 7.7, "700 to 1350 nm": 2.4}, "mean_interband_ε2_from_800_to_2500_nm": 37}, "structure": {"cell": {"a": 6.791}, "sites": [["Ti", "4a", 0, 0, 0], ["Mo", "4c", 0.25, 0.25, 0.25], ["Cr", "16e", 0.6248, 0.6248, 0.6248]], "relaxed_in": "r²SCAN", "starting_structure": "a calculated one from the Alexandria database"}, "ground_state": {"method": "r²SCAN", "program": "dft", "energy_above_hull_meV_per_atom": 205, "magnetic_order": "none"}, "notes_on_the_results": {"notes": ["The mean ε₁ first rises through zero at 0.75 eV, but with an ε₂ of 41 that is too damped to count as a plasmon. The lowest zero that is sharp, or has little loss, is the plasmon at 10.63 eV.", "Up to 8 eV, the mean ε₂ of the transitions between bands has local peaks of 55 at 1.9 eV and 33 at 4.1 eV. It is already over 1 at 0.3 eV, the lowest energy that is looked at, so no onset is given. A clear window, in which it stays under 1 just above the plasmon, is looked for only where the plasmon lies under 5 eV.", "Between 0.5 and 5 eV, a small sphere of it in water absorbs with its most prominent peak at 3.64 eV, where its cross-section for each volume is 20 μm² per μm³ and ε is −1.7 + 20i. By 5 eV that cross-section has risen further, to 25. The sphere's plasmon needs ε₁ near −3.5 and a small ε₂."]}, "run_times": {"this_property": ["r²SCAN single point with independent-particle optics (6 atoms, 9×9×9 k-mesh, 98 bands, k·p interpolation between the k-points): 34 s on 4 vCPUs (AMD EPYC)."]}}